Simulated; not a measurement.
{"formula": "InSn4Bi", "space_group": "C2/m", "property": "relaxed structure and formation energy", "method": {"name": "r²SCAN", "program": "dft", "known_error": "On alloys and other crystals with few anions or none in our tests, it missed measured formation enthalpies by 0.05 eV per atom and volumes by 1.5% on average. Its competing phases and elements may have used any of our builds. Put on one zero, their energies agreed within 0.13 meV per atom in nine of ten, but about one magnetic run in fifty ended in another state."}, "notes": ["DFT took every step of the relaxation. No distortion of lower symmetry was looked for, except any that an order of spins or orbitals brings, so the crystal may be unstable against one.", "The values with spin–orbit coupling rest on a further run, with no atom moved. All the others leave it out.", "The hull is built from a list of measured and predicted phases of these elements, in the same method. Most of those were relaxed by a learned potential and then loosely by DFT, which in a few left the potential's cell as it was.", "Without spin–orbit coupling, which lowers free atoms of Tl, Pb, Bi and Po, the cohesive energy is too high.", "The states at the Fermi level are averaged over about 0.1 eV.", "A label such as Sn1 counts that element's sites, in the structure's order.", "The formation energy is relative to tetragonal In, grey Sn and rhombohedral Bi.", "Our list of phases has no other structure of this formula, so none was compared.", "r²SCAN puts grey tin, the reference for Sn, about 0.1 eV per atom too far below white tin, the metal (against the real difference in Mehl et al., arXiv:2010.07168). So a metal's formation energy can be about 0.1 eV too high for each Sn atom, as our fit to measured intermetallics also finds, with a wide scatter. That changes its energy above the hull only where elemental Sn is a competing phase."], "caution": "Some of these results are doubtful; see the notes after them.", "values": {"formation_energy_eV_per_atom": 0.175, "energy_above_hull_meV_per_atom": 204, "cohesive_energy_eV_per_atom": 2.78, "band_gap_eV": 0.0, "states_at_fermi_level_per_eV_per_atom": 0.49, "unenhanced_sommerfeld_coefficient_mJ_per_K2_per_mol_of_atoms": 1.15, "density_g_per_cm3": 7.67, "volume_Å3_per_atom": 28.83, "magnetic_order": "none", "formation_energy_with_spin_orbit_eV_per_atom": 0.17, "band_gap_with_spin_orbit_eV": 0.0, "states_at_fermi_level_with_spin_orbit_per_eV_per_atom": 0.49, "dimensions_of_bonding": 3, "is_polar": false, "nearest_neighbours_Å": {"Sn–Bi": 3.1, "Sn–Sn": 3.1, "In–In": 3.14}, "neighbours": {"In": "2 In at 3.14 and 3.27 Å and 6 Sn at 3.14 to 3.65 Å", "Sn1": "6 Sn (2 at 3.13, 2 at 3.16 and 2 at 3.48 Å), 2 In at 3.41 Å and 2 Bi at 3.65 Å", "Sn2": "2 Bi at 3.10 Å, 3 Sn (1 at 3.10 and 2 at 3.12 Å) and 2 In at 3.14 and 3.65 Å", "Sn3": "5 Sn at 3.12 to 3.48 Å, 2 Bi at 3.18 and 3.48 Å and 1 In at 3.19 Å", "Bi": "8 Sn at 3.10 to 3.65 Å"}, "shortest_distances_of_other_pairs_Å": {"In–Bi": 3.98}, "lowest_mixture_of_other_formulas": [{"formula": "Sn", "share_of_atoms": 0.667}, {"formula": "InBi", "space_group": "F-43m", "share_of_atoms": 0.333, "formation_energy_eV_per_atom": -0.087, "structure_is_from": "the Materials Project"}], "energy_above_that_mixture_meV_per_atom": 204, "lower_form_from_a_second_start": {"space_group": "C2/m", "cell": {"a": 9.202, "b": 12.895, "c": 6.221, "beta": 109.91}, "sites": [["In", "4i", 0.1234, 0, 0.3635], ["Sn", "4g", 0, 0.175, 0], ["Sn", "4i", 0.3714, 0, 0.1053], ["Sn", "8j", 0.2456, 0.167, 0.7545], ["Bi", "4h", 0, 0.334, 0.5]]}}, "structure": {"cell": {"a": 9.311, "b": 14.98, "c": 5.389, "beta": 112.99}, "sites": [["In", "4i", 0.1013, 0, 0.3111], ["Sn", "4g", 0, 0.202, 0], ["Sn", "4i", 0.3415, 0, 0.0324], ["Sn", "8j", 0.2203, 0.1718, 0.6852], ["Bi", "4h", 0, 0.3664, 0.5]], "relaxed_in": "r²SCAN", "before_relaxation": {"source": "a calculated one from the Alexandria database", "space_group": "C2/m", "cell": {"a": 9.335, "b": 15.337, "c": 5.421, "beta": 115}, "sites": [["In", "4i", 0.1108, 0, 0.3172], ["Sn", "4g", 0, 0.2024, 0], ["Sn", "4i", 0.3406, 0, 0.0197], ["Sn", "8j", 0.2141, 0.1744, 0.6845], ["Bi", "4h", 0, 0.3657, 0.5]]}}, "notes_on_the_results": {"notes": ["Started from a learned potential's guess instead, DFT relaxes the crystal into another form, with space group C2/m and 28.92 Å³ per atom, which is 41 meV per atom lower, and which the energy above the hull doesn't count.", "Neighbours in that form: In has 5 Sn (2 at 3.12, 2 at 3.16 and 1 at 3.21 Å) and 1 In at 3.27 Å. Sn1 has 4 Sn (2 at 3.09 and 2 at 3.13 Å), 2 In at 3.12 Å and 2 Bi at 3.73 Å. Sn2 has 3 Sn (2 at 3.00 and 1 at 3.07 Å), 2 Bi at 3.17 Å and 1 In at 3.21 Å. Sn3 has 3 Sn (1 at 3.00, 1 at 3.09 and 1 at 3.13 Å), 2 Bi at 3.13 and 3.24 Å and 1 In at 3.16 Å. Bi has 8 Sn (6 at 3.13 to 3.24 and 2 at 3.73 Å). The shortest In–Bi distance is 3.91 Å.", "The other values and the later notes are of the crystal, and not of that form.", "The InBi in the mixture lies 63 meV per atom below a measured form, which is in space group P4/nmm (COD 9008957).", "No moments survive from a start with parallel spins."]}, "run_times": {"relaxation_and_ground_state": ["The learned potential PET-MAD, first guess at the structure, which DFT may not use (12 atoms): 12 s on 4 vCPUs (AMD EPYC).", "r²SCAN single point, 4 runs (12 atoms): from 16 s (96 k-points, light settings) to 22 s (36 k-points, spin-polarised) on 4 vCPUs (AMD EPYC), summing to 73 s.", "r²SCAN single point, 4 runs (12 atoms): from 9 s (96 k-points, spin-polarised, light settings) to 17 s (288 k-points) on 16 vCPUs (AMD EPYC), summing to 56 s.", "r²SCAN relaxation, 5 runs (12 atoms): from 8 s (45 k-points, 7 steps) to 64 s (288 k-points, 11 steps) on 16 vCPUs (AMD EPYC), summing to 2.7 min.", "r²SCAN single point with band energies (12 atoms, 160 k-points, bands at 213 k-points): 31 s on 16 vCPUs (AMD EPYC).", "r²SCAN single point with density of states (12 atoms, 63 k-points, 504-point k-mesh for the density of states): 14 s on 16 vCPUs (AMD EPYC).", "r²SCAN+SOC single point with density of states (12 atoms, 63 k-points, 504-point k-mesh for the density of states): 42 s on 16 vCPUs (AMD EPYC).", "Together these used 87 vCPU-minutes."]}}